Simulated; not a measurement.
{"formula": "Ca5Ga2As6", "space_group": "Pbam", "property": "point defect", "of": {"defect": "C on As's site", "site": ["As", "4g", 0.1613, 0.8185, 0]}, "method": {"name": "r²SCAN supercell at one k-point, searched from several starting structures in PBEsol, corrected for its size, and set against HSE06's band edges", "program": "VASP 6.6.1, with our DFT code for the band edges and the permittivity, and pydefect 0.10.1 for the correction", "known_error": "Twenty-four acceptors' levels were 0.26 eV from measured ones on average, and mostly too deep; formation energies were 0.5 eV off for Schottky and Frenkel pairs, nearly all in halides, and a like calculation of neutral oxygen vacancies was 0.8 eV off."}, "notes": ["Charges from +1 to −1 were calculated, in a supercell of 78 atoms whose images lie 11.4 Å apart. There, at one mean-value k-point, away from Γ, VASP relaxed twelve defect structures with PBEsol, and then, with r²SCAN, the best at each charge that the defect held. A relaxation stops, often at its first step in the second functional, once it is predicted to gain under 4 meV more in the first or 8 meV in the second, and that gain is counted. One that runs out of steps may have up to 50 meV left. The size correction (after Kumagai and Oba) uses a static permittivity of 15.6 to 19.2 by axis, from our DFT code's perturbation theory with r²SCAN. That functional gives this crystal a direct gap of only 0.39 eV, so the permittivity is a rough one, from a coarse k-mesh that avoids the points of high symmetry. Of three sites it is on the one that is lowest at a charge of −1, by 0.13 and 0.48 eV in PBEsol. Its other charges were started only there, and on another site its levels may differ.", "Only the nearest neighbours are listed, so longer bonds may be left out."], "caution": "Some of these results are doubtful; see the notes after them.", "structure": {"cell": {"a": 11.38, "b": 13.171, "c": 4.144}, "sites": [["Ca", "2a", 0, 0, 0], ["Ca", "4g", 0.0888, 0.2518, 0], ["Ca", "4g", 0.175, 0.5145, 0], ["Ga", "4h", 0.1723, 0.7121, 0.5], ["As", "4g", 0.1613, 0.8185, 0], ["As", "4h", 0.019, 0.407, 0.5], ["As", "4h", 0.1561, 0.0976, 0.5]], "relaxed_in": "r²SCAN", "starting_structure": "a measured one from the Crystallography Open Database"}, "values": {"host_band_gap_eV": 0.7, "stable_charges": [0, -1], "further_charges_may_be_stable": true, "transition_levels": [{"charges": "0/-1", "above_valence_band_eV": null, "below_conduction_band_eV": null}], "formation_energy_with_fermi_level_at_valence_band_top_eV": {"0": null, "-1": 3.53}, "formation_energy_with_fermi_level_in_mid_gap_eV": 3.18, "growth_for_these_energies": {"favours_the_defect": "most", "chemical_potentials_from_elements_at_0_K_eV": {"C": 0.0, "As": -0.55}, "in_equilibrium_with": ["elemental C", "solid Ca₃Ga₂As₄ (structure by analogy)", "solid Ca₃GaAs₃ from the Materials Project"]}}, "ground_state": {"method": "r²SCAN", "program": "our DFT code", "energy_above_hull_meV_per_atom": 0, "magnetic_order": "none"}, "notes_on_the_results": {"notes": ["Aligned by the mean electrostatic potential, HSE06's valence-band top lies 0.17 eV below r²SCAN's, and its conduction-band bottom 0.16 eV above r²SCAN's, whose gap is 0.37 eV with the supercell's settings. Unless it is said below, a deep level stays put while those edges move, so its depth changes by that edge's shift.", "The level (0/−1) isn't settled: at a charge of 0, not every starting structure settled in the search for a distortion that traps its hole. It isn't known whether the defect can turn positive.", "At a charge of −1, it has 2 Ga at 2.02 Å and 3 Ca at 2.66 to 2.99 Å, where As had 2 Ga at 2.50 Å and 3 Ca at 2.98 to 3.01 Å.", "These further numbers aren't settled. A state at a charge of 0 isn't counted, since a carrier might trap itself more deeply. If it is counted, then by r²SCAN's own states, at +1, 0 and −1, (0/−1) lies 2.20 eV inside the valence band. At a charge of 0 the search for a trapped hole found one that is bound by 0.07 eV, but only 12% of it lies on its leading atom. The distortion that traps the hole costs 0.17 eV, so that its light would peak at 0.46 eV.", "These numbers aren't settled, and are only for information. With the Fermi level at the valence-band top, the formation energy came out at 5.63 eV at a charge of +1 and 3.51 eV or less at 0. A bound isn't a run's energy, but that of the next charge with a weakly bound carrier added.", "The remaining notes are on the crystal's structure and ground state.", "In r²SCAN, a gap as narrow as this crystal's is often half the real one, or less."]}, "run_times": {"this_property": ["Our DFT code, r²SCAN single point (26 atoms, 20 k-points): 24 s on 4 vCPUs (AMD EPYC).", "Our DFT code, HSE06 single point with band energies (26 atoms, 24 k-points, bands at 2 k-points): 5.7 min on 32 vCPUs (AMD EPYC).", "Our DFT code, r²SCAN single point with band energies (26 atoms, 32 k-points, bands at 4 k-points): 29 s on 4 vCPUs (AMD EPYC).", "Our DFT code, r²SCAN DFPT permittivity and Born charges with their ground state (26 atoms, 12 k-points): 6.8 min on 16 vCPUs (AMD EPYC).", "Our DFT code, r²SCAN DFPT Γ-point phonons with their ground state (26 atoms, 12 k-points): 34 min on 16 vCPUs (AMD EPYC).", "pydefect, finite-size charge corrections, 18 runs: 2 to 4 s each on 4 vCPUs (AMD EPYC), summing to 42 s.", "Its runs, timed or not, include those on the perfect crystal, and any on an element, but not those behind its hull of competing phases."]}}